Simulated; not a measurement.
{"material": "amorphous SiO₂/largely crystalline HfO₂ with an oxide layer of 75% Sc and 25% Be", "family": "dipole layers between amorphous silica and largely crystalline hafnia", "design": {"dopant": "Be", "codopant": "Sc", "share": 75}, "added_cations_1e14_per_cm2": {"Be": 1.81, "Sc": 5.44}, "method": "Learned potentials made this structure. NEP89 quenched the two films, and PET-MAD relaxed them, and then, with every mass set to 25 u, melted the middle of the stack at 5000 K, held it at 3200 K for 4.5 ps, cooled it to 1400 K in 9 ps and then to 100 K, and relaxed it. r²SCAN at 500 eV (PAW, Γ point, dipole correction) then relaxed it for up to 12 steps, towards 0.12 eV/Å. Atoms tagged 0 stayed where the potentials put them, and those tagged 2 moved as one body. The undoped stacks' and crystalline oxides' values were calculated beforehand in the DFT code, with the same PAW files. A threshold shift is the vacuum step of a blank, which is the same stack with a layer of HfO₂, less this stack's.", "check_against_measurements": "This method missed its check: for six elements, differences between mean shifts were 0.32 V off, where 0.25 was allowed and predicting no change gives 0.44. That supports a large change's direction, and not its size. The other quantities are unchecked. No measured shift was compared for Be. Measured with Sc alone, in other stacks: −0.05 V for a whole film of its oxide, with fixed charge taken out (Adachi et al., ECS Transactions 11(4), 157, 2007).", "limits": "There is no silicon channel, gate metal or fixed charge, and the layer was put at the interface by hand. The potentials have no explicit long-range electrostatics. PET-MAD's energies favour large dipoles more than r²SCAN's do, so it probably exaggerates differences between layers. The slab's free faces can set its gap. The melt's height is fixed by an assumed volume for each oxide, which the added thickness mostly repeats.", "note": "This is one small glass. Its step scatters from glass to glass by 0.6 to 1.2 V, depending on the layer, so only the mean of many is a prediction. A state's shares are as the DFT code divides it among the atoms, and another division would give other shares.", "zero_of_the_shifts": "The blank only adds HfO₂ to HfO₂, which should shift nothing, yet its vacuum step lies 0.26 ± 0.05 V from that of the stack with no layer, for an unknown cause. So the zero of these shifts is unsure by about that much, and those from the blank were mostly more negative than the measured ones. This layer's mean shift is negative from the blank and positive from the stack with no layer, so the calculation doesn't show which way it moves a threshold.", "threshold_shift_of_all_cells_V": {"mean": -0.103, "standard_error": 0.061, "cells": 128, "mean_from_the_stack_with_no_layer": 0.162}, "r2SCAN": {"vacuum_step_hafnia_less_silica_eV": -0.9, "slab_gap_eV": 4.228, "highest_filled_state_shares": {"O": 0.93, "Si": 0.0, "Hf": 0.06, "Sc": 0.01, "Be": 0.0}, "lowest_empty_state_shares": {"O": 0.39, "Si": 0.0, "Hf": 0.6, "Sc": 0.01, "Be": 0.0}, "threshold_shift_V": -0.107, "largest_force_left_eV_per_angstrom": 0.197, "dopants": {"Be": {"effective_coordination_number": 2.95, "oxygen_bond_angstrom": 1.545, "share_of_its_oxygens_on_Si": 0.6, "share_of_its_oxygens_on_Hf": 0.4}, "Sc": {"effective_coordination_number": 4.76, "oxygen_bond_angstrom": 2.065, "share_of_its_oxygens_on_Si": 0.4, "share_of_its_oxygens_on_Hf": 0.64}}, "Si_O_Si_bridges": 41, "oxygens_on_one_Si": 14, "O_O_bonds": 0}, "structure_from_the_learned_potentials": {"cell_angstrom": [10.5, 10.5, 28.0], "elements": "O Si O Si O O O O O O Si O Si O O O O Si O Si O O O Si O O Si O O O O Si Si Si O O Si O Si O O O O O O O Si Si Si O Si O Si Si O Si O O O O Si O Si Si O O O O O O Si O O Hf O O Hf Hf Hf Hf O Hf O O Hf O Hf Hf Hf Hf O Hf O O O Hf O O Hf Hf O O O O O O O O O O O Hf Hf O O O O O Hf O Hf Hf O Hf Hf O O O Hf O O O O O O O Hf O O O O O O O O Sc O Sc O Sc O Be O O O O Sc O Be Sc O Sc O", "tags": "0111001110100100101001000110011000001110001100011101000001111011111110112112122221121222211112211221122221221212112122212112111222211211111212111111111111111111111", "positions_angstrom": [[3.092, 1.121, 7.434], [1.72, 10.156, 11.11], [5.354, 6.136, 9.648], [5.456, 2.039, 10.811], [2.183, 6.984, 5.642], [3.866, 6.94, 7.683], [1.61, 2.259, 9.383], [10.305, 7.555, 10.23], [4.71, 8.052, 11.383], [9.058, 6.115, 8.352], [3.836, 8.534, 12.649], [5.565, 9.463, 7.275], [1.804, 0.98, 8.399], [0.444, 5.08, 9.875], [3.583, 2.873, 5.62], [0.832, 9.074, 6.281], [8.233, 0.979, 9.605], [8.568, 6.41, 6.841], [1.916, 10.221, 9.485], [7.041, 9.083, 7.837], [3.903, 4.361, 7.917], [9.918, 4.221, 12.993], [1.005, 6.893, 7.954], [4.42, 4.039, 6.402], [9.868, 6.897, 5.952], [2.363, 8.848, 11.89], [7.347, 10.353, 10.398], [9.535, 0.22, 5.273], [8.294, 2.97, 7.902], [2.253, 1.073, 11.696], [4.229, 9.886, 13.427], [8.001, 0.454, 5.806], [0.483, 0.132, 6.008], [3.167, 1.306, 5.829], [6.786, 10.088, 5.068], [8.024, 4.979, 6.219], [7.693, 7.58, 13.246], [9.938, 8.11, 16.1], [6.245, 2.514, 13.721], [7.524, 7.674, 7.083], [7.779, 2.079, 5.627], [0.487, 0.898, 7.454], [7.154, 9.046, 9.437], [2.026, 3.69, 11.56], [7.997, 10.326, 7.335], [5.934, 3.531, 6.609], [3.774, 6.914, 6.039], [8.03, 2.574, 9.489], [2.488, 2.373, 10.743], [0.215, 9.865, 11.629], [7.532, 3.424, 6.551], [5.226, 5.556, 12.224], [3.947, 5.738, 8.79], [5.308, 9.598, 5.678], [4.627, 8.132, 5.327], [0.841, 7.464, 6.43], [4.285, 0.281, 5.261], [6.5, 2.937, 9.944], [5.852, 0.481, 10.602], [3.153, 4.71, 14.429], [9.11, 3.021, 12.358], [4.343, 5.45, 5.575], [10.441, 6.426, 9.108], [5.628, 6.705, 11.178], [8.926, 3.168, 10.734], [1.414, 6.051, 12.241], [4.004, 2.408, 10.234], [2.881, 5.708, 9.988], [5.714, 3.823, 14.5], [1.712, 0.873, 5.196], [1.681, 5.162, 10.916], [8.145, 10.131, 11.753], [3.723, 3.161, 20.926], [6.604, 1.384, 17.648], [8.105, 1.406, 19.221], [8.923, 8.408, 22.88], [4.384, 0.07, 15.269], [10.22, 3.157, 22.508], [2.309, 8.409, 21.407], [4.972, 3.157, 22.51], [6.444, 10.157, 21.118], [4.963, 5.816, 14.196], [2.214, 6.667, 17.418], [8.972, 6.656, 20.922], [1.312, 1.408, 16.583], [8.923, 1.41, 22.88], [10.22, 6.656, 22.508], [10.221, 10.156, 22.509], [7.557, 1.407, 21.404], [6.394, 4.828, 17.466], [4.898, 8.264, 18.617], [3.853, 3.052, 18.856], [5.262, 1.326, 19.144], [8.972, 10.156, 20.923], [3.674, 8.41, 22.883], [9.096, 3.319, 18.776], [0.07, 0.429, 15.136], [3.674, 4.914, 22.884], [2.308, 4.91, 21.408], [8.831, 6.741, 18.815], [9.328, 7.227, 13.304], [0.864, 4.907, 22.93], [3.674, 1.41, 22.883], [8.923, 4.909, 22.881], [1.195, 6.659, 21.119], [7.972, 6.166, 17.037], [8.974, 3.157, 20.922], [6.117, 8.406, 22.928], [2.479, 8.539, 19.263], [6.445, 3.157, 21.119], [8.053, 10.426, 17.114], [4.971, 10.156, 22.509], [3.979, 10.079, 18.7], [3.155, 1.541, 15.344], [6.116, 1.407, 22.931], [5.969, 1.33, 14.84], [1.194, 3.157, 21.121], [1.195, 10.159, 21.12], [7.558, 4.907, 21.405], [0.295, 0.012, 17.803], [2.307, 1.408, 21.408], [9.123, 9.969, 18.802], [0.177, 2.807, 17.658], [7.557, 8.408, 21.405], [3.761, 6.711, 18.798], [2.48, 4.774, 19.275], [10.244, 8.178, 18.81], [3.723, 10.158, 20.925], [4.971, 6.656, 22.508], [6.444, 6.657, 21.118], [3.723, 6.66, 20.924], [7.724, 4.911, 19.289], [2.625, 3.328, 17.141], [0.865, 8.408, 22.932], [10.196, 5.148, 18.683], [2.671, 1.403, 19.152], [1.262, 4.842, 17.486], [7.734, 3.17, 17.307], [0.31, 5.338, 15.684], [0.865, 1.406, 22.932], [5.012, 5.03, 18.9], [6.116, 4.906, 22.93], [7.779, 8.433, 19.283], [5.308, 10.421, 17.045], [5.24, 2.997, 17.243], [0.305, 7.741, 12.039], [7.674, 8.96, 14.13], [1.254, 8.596, 17.556], [7.098, 7.302, 11.736], [1.144, 4.498, 13.978], [2.745, 10.025, 16.889], [9.504, 0.229, 11.979], [3.823, 7.432, 13.824], [7.052, 6.466, 14.277], [0.925, 2.689, 14.848], [5.054, 5.646, 16.276], [3.982, 3.364, 15.589], [5.335, 2.292, 12.403], [0.171, 1.585, 14.118], [9.138, 6.451, 15.354], [9.923, 1.588, 12.702], [8.96, 9.7, 15.454], [7.74, 2.73, 13.189]]}, "structure_after_r2SCAN": {"cell_angstrom": [10.5, 10.5, 28.0], "elements": "O Si O Si O O O O O O Si O Si O O O O Si O Si O O O Si O O Si O O O O Si Si Si O O Si O Si O O O O O O O Si Si Si O Si O Si Si O Si O O O O Si O Si Si O O O O O O Si O O Hf O O Hf Hf Hf Hf O Hf O O Hf O Hf Hf Hf Hf O Hf O O O Hf O O Hf Hf O O O O O O O O O O O Hf Hf O O O O O Hf O Hf Hf O Hf Hf O O O Hf O O O O O O O Hf O O O O O O O O Sc O Sc O Sc O Be O O O O Sc O Be Sc O Sc O", "tags": "0111001110100100101001000110011000001110001100011101000001111011111110112112122221121222211112211221122221221212112122212112111222211211111212111111111111111111111", "positions_angstrom": [[3.092, 1.121, 7.434], [1.713, 10.18, 11.059], [5.403, 5.966, 9.531], [5.429, 2.09, 10.816], [2.183, 6.984, 5.642], [3.866, 6.94, 7.683], [1.58, 2.266, 9.366], [10.292, 7.598, 10.169], [4.54, 7.887, 11.054], [9.058, 6.115, 8.352], [3.89, 8.576, 12.334], [5.565, 9.463, 7.275], [1.804, 0.98, 8.399], [0.444, 5.096, 9.835], [3.583, 2.873, 5.62], [0.832, 9.074, 6.281], [8.271, 1.057, 9.685], [8.568, 6.41, 6.841], [1.962, 10.221, 9.451], [7.041, 9.083, 7.837], [3.903, 4.361, 7.917], [9.735, 4.389, 12.986], [1.005, 6.893, 7.954], [4.42, 4.039, 6.402], [9.868, 6.897, 5.952], [2.314, 8.842, 11.813], [7.343, 10.404, 10.411], [9.535, 0.22, 5.273], [8.294, 2.97, 7.902], [2.22, 1.094, 11.671], [4.412, 9.996, 12.806], [8.001, 0.454, 5.806], [0.483, 0.132, 6.008], [3.167, 1.306, 5.829], [6.786, 10.088, 5.068], [8.024, 4.979, 6.219], [7.476, 7.512, 13.026], [9.893, 7.739, 15.529], [6.306, 2.457, 13.698], [7.524, 7.674, 7.083], [7.779, 2.079, 5.627], [0.487, 0.898, 7.454], [7.159, 9.108, 9.435], [1.966, 3.726, 11.516], [7.997, 10.326, 7.335], [5.934, 3.531, 6.609], [3.774, 6.914, 6.039], [8.001, 2.642, 9.483], [2.452, 2.392, 10.721], [0.19, 9.922, 11.51], [7.532, 3.424, 6.551], [5.017, 5.537, 12.126], [3.947, 5.738, 8.79], [5.308, 9.598, 5.678], [4.627, 8.132, 5.327], [0.841, 7.464, 6.43], [4.285, 0.281, 5.261], [6.46, 2.968, 9.918], [5.859, 0.546, 10.6], [3.224, 4.556, 14.183], [9.078, 3.13, 12.262], [4.343, 5.45, 5.575], [10.433, 6.442, 9.085], [5.531, 6.584, 11.031], [8.862, 3.372, 10.661], [1.375, 6.097, 12.18], [3.971, 2.445, 10.243], [2.891, 5.75, 9.983], [5.796, 3.793, 14.533], [1.712, 0.873, 5.196], [1.671, 5.215, 10.864], [8.16, 10.162, 11.757], [3.601, 2.667, 20.265], [6.522, 0.938, 16.916], [7.99, 0.934, 18.564], [8.802, 7.914, 22.22], [4.32, -0.677, 14.841], [10.099, 2.663, 21.848], [2.187, 7.915, 20.747], [4.851, 2.663, 21.849], [6.322, 9.663, 20.457], [4.886, 5.743, 14.122], [2.194, 6.162, 16.83], [8.851, 6.162, 20.262], [1.375, 0.928, 16.28], [8.801, 0.916, 22.219], [10.098, 6.162, 21.847], [10.1, 9.662, 21.848], [7.436, 0.913, 20.744], [6.317, 4.369, 16.842], [4.911, 7.814, 18.253], [3.831, 2.574, 18.225], [5.15, 0.875, 18.457], [8.851, 9.662, 20.262], [3.553, 7.916, 22.223], [8.976, 2.83, 18.132], [0.086, 0.231, 14.638], [3.552, 4.42, 22.224], [2.186, 4.416, 20.748], [8.776, 6.261, 18.176], [9.139, 7.409, 13.037], [0.743, 4.413, 22.27], [3.552, 0.916, 22.222], [8.802, 4.415, 22.22], [1.074, 6.165, 20.459], [7.99, 5.629, 16.397], [8.852, 2.663, 20.261], [5.995, 7.912, 22.268], [2.419, 8.045, 18.628], [6.324, 2.663, 20.459], [8.079, 10.038, 16.465], [4.85, 9.662, 21.849], [3.956, 9.523, 18.117], [3.148, 0.877, 15.02], [5.994, 0.913, 22.27], [5.973, 1.182, 14.655], [1.073, 2.663, 20.46], [1.073, 9.665, 20.46], [7.437, 4.413, 20.744], [0.303, -0.512, 17.263], [2.186, 0.914, 20.748], [9.05, 9.47, 18.16], [0.12, 2.346, 17.092], [7.436, 7.914, 20.744], [3.833, 6.199, 18.086], [2.432, 4.312, 18.67], [10.179, 7.666, 18.204], [3.601, 9.664, 20.264], [4.85, 6.162, 21.848], [6.322, 6.163, 20.457], [3.602, 6.166, 20.264], [7.593, 4.416, 18.609], [2.585, 2.886, 16.567], [0.744, 7.914, 22.272], [10.106, 4.634, 18.17], [2.518, 0.894, 18.303], [1.201, 4.366, 17.016], [7.676, 2.711, 16.621], [0.314, 5.046, 15.302], [0.744, 0.912, 22.272], [4.967, 4.449, 18.357], [5.994, 4.412, 22.27], [7.71, 7.95, 18.605], [5.369, 9.817, 16.489], [5.12, 2.602, 16.63], [0.262, 7.816, 11.965], [7.202, 8.827, 13.911], [1.216, 8.028, 16.949], [6.961, 7.223, 11.504], [1.234, 4.352, 13.675], [2.828, 9.252, 16.27], [9.504, 0.358, 11.76], [4.02, 7.714, 13.747], [7.005, 6.229, 13.931], [1.266, 2.493, 14.33], [4.996, 5.818, 16.187], [3.785, 2.764, 14.962], [5.307, 2.418, 12.404], [0.333, 1.452, 13.74], [9.113, 5.989, 14.754], [9.977, 1.732, 12.403], [8.972, 9.354, 14.836], [7.766, 2.671, 13.099]]}, "run_times": ["melt and quench of 2 cells with the learned potential PET-MAD, 64 runs (163 atoms): 2,626 to 5,977 s each on 4 vCPUs (AMD EPYC, Intel Xeon).", "r²SCAN relaxation, 128 runs (163 atoms): 97 to 1,027 s each on 16 vCPUs (AMD EPYC, Intel Xeon).", "HSE06 single point, 4 runs (163 atoms): 608 to 987 s each on 16 vCPUs (AMD EPYC, Intel Xeon)."]}